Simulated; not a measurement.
{"formula": "Y6CSe2S3", "space_group": "C2/m", "property": "plasma frequency and Fermi velocity", "method": {"name": "r²SCAN", "program": "The DFT code and BoltzTraP2 26.3.1", "known_error": "In our tests on 28 metals, its plasma frequencies missed the measured ones by 13% in the median and were mostly too high, most of all in the magnets Fe and FeSn, at 1.7 and 2.6 times the measured."}, "notes": ["BoltzTraP2 interpolated the bands from 4978 irreducible k-points. The sums over the Fermi surface are at 300 K, without spin–orbit coupling. The plasma frequency is Drude's, unscreened. All electrons are taken to have one mean free path λ, which isn't calculated. Correlations that make electrons heavier are left out."], "values": {"plasma_frequency_eV": 2.86, "rms_fermi_velocity_1e5_m_per_s": 5.41, "resistivity_times_mean_free_path_1e-16_ohm_m2": 34.8, "lowest_plasma_frequency_eV": 1.85, "highest_plasma_frequency_eV": 3.51, "resistivity_times_mean_free_path_along_best_axis_1e-16_ohm_m2": 24.1, "resistivity_times_mean_free_path_along_worst_axis_1e-16_ohm_m2": 68.1}, "structure": {"cell": {"a": 17.248, "b": 3.871, "c": 7.938, "beta": 102.57}, "sites": [["Y", "4i", 0.1459, 0, 0.0643], ["Y", "4i", 0.1578, 0, 0.5954], ["Y", "4i", 0.4984, 0, 0.2124], ["C", "2a", 0, 0, 0], ["Se", "4i", 0.3305, 0, 0.663], ["S", "2c", 0, 0, 0.5], ["S", "4i", 0.3307, 0, 0.1621]], "relaxed_in": "r²SCAN", "starting_structure": "a calculated one from the Alexandria database"}, "ground_state": {"method": "r²SCAN", "program": "dft", "energy_above_hull_meV_per_atom": 28, "magnetic_order": "none"}, "notes_on_the_results": {"notes": ["The plasma frequency is 3.51 eV along b, 2.97 along c and 1.85 normal to the bc plane, with a root mean square of 2.86. On their own k-mesh, these sums have 0.23 states per eV and atom at the Fermi level.", "The resistivity times λ is 24.1 × 10⁻¹⁶ Ω m² along b, 33.3 along c and 68.1 normal to the bc plane, with a harmonic mean of 34.8."]}, "run_times": {"this_property": ["r²SCAN single point with band energies, 12 runs (12 atoms, 200 k-points): from 11 s (bands at 82 k-points) to 51 s (bands at 1,660 k-points) on 16 vCPUs (AMD EPYC), summing to 5.8 min.", "BoltzTraP2, band interpolation and Boltzmann transport, 4 runs (12 atoms, 5 bands): from 4 s (82 irreducible k-points) to 23 s (1,968 irreducible k-points) on 4 vCPUs (AMD EPYC), summing to 37 s.", "BoltzTraP2, band interpolation and Boltzmann transport (12 atoms, 5 bands, 4,978 irreducible k-points): 88 s on 32 vCPUs (AMD EPYC).", "Together these used 2.4 vCPU-hours."]}}